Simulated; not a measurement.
{"formula": "HgTe", "space_group": "F-43m", "property": "the optical frequencies, with the atoms that move in each", "method": {"name": "lattice dynamics at Γ, starting from the crystal as relaxed in MS2", "program": "VASP 6.6.1", "run_in": "MS2", "as_run": ["VASP calculated the vibrations at Γ from displacements in MS2, for the relaxed crystal."], "in_general": "The harmonic frequencies at the zone centre of the primitive cell are calculated in the ground state's own method and magnetic order, for a metal or an insulator. They leave out the longitudinal shift, anharmonicity and the rest of the zone, so they can't show that a crystal is stable. Against 15 or more crystals' measurements, r²SCAN's and HSE06's highest frequency was typically 2 or 3% off, more if soft. Our DFT code gives the force constants, or VASP the forces on displaced atoms, from which our own scripts take them. The scripts impose the crystal's symmetry and the acoustic sum rule, and find the modes."}, "notes": ["VASP calculated the vibrations at Γ from displacements in MS2, for the relaxed crystal."], "values": {"lowest_optical_vibration_at_Γ_in_cm⁻¹": 107, "highest_vibration_at_Γ_without_the_longitudinal_shift_in_cm⁻¹": 107}, "structure": {"cell": {"a": 6.498}, "sites": [["Hg", "4a", 0, 0, 0], ["Te", "4c", 0.25, 0.25, 0.25]], "relaxed_in": "MS2", "starting_structure": "a measured one from the Crystallography Open Database"}, "notes_on_the_results": {"notes": ["Optical vibrations at Γ in cm⁻¹: 107 (×3). Its kinetic energy is 61% Te and 39% Hg.", "Each element's frequency in cm⁻¹, if one of its atoms moved in every primitive cell, all in step, with the other atoms held, as a root mean square over sites and directions: Hg 67 and Te 84. The root mean square of all the frequencies at Γ, with the three acoustic ones as zero, is 76 cm⁻¹."]}, "run_times": {"this_calculation": ["VASP, MS2 forces in one displaced cell for Γ phonons, 2 runs (2 atoms, 14×14×14 k-mesh): 78 to 94 s each on 16 vCPUs (Intel Xeon)."]}}